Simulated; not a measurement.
{"formula": "ScHf3Al8", "space_group": "P3m1", "property": "Bader charges", "method": {"name": "r²SCAN, with Bader's analysis of the density", "program": "our DFT code", "known_error": "In our tests on over 100 crystals, our DFT code's and VASP's mean charges of an element differed by 0.01 e in the median, and by about 0.3 e at most, in perchlorates, where our DFT code's match a calculation with all the electrons."}, "notes": ["Sites are numbered by element in the order of the structure's list, and are given only where an element's atoms differ by 0.05 e or more.", "A Bader charge is not an oxidation state: in a salt it's usually smaller, and in an alloy it also counts how the atoms share the space.", "Our own script averages the atoms' charges, and gives any maximum of the density on a bond between two like atoms of a non-metal or metalloid to those atoms.", "Electrons between the atoms, as in an electride, count as an atom's unless the density has a maximum there.", "The values leave out spin–orbit coupling."], "structure": {"cell": {"a": 5.249, "c": 8.685}, "sites": [["Sc", "1a", 0, 0, 0], ["Hf", "1a", 0, 0, 0.3699], ["Hf", "1b", "1/3", "2/3", 0.4996], ["Hf", "1b", "1/3", "2/3", 0.8661], ["Al", "1c", "2/3", "1/3", 0.4343], ["Al", "1c", "2/3", "1/3", 0.9339], ["Al", "3d", 0.4958, 0.5042, 0.1862], ["Al", "3d", 0.8372, 0.1628, 0.6825]], "relaxed_in": "r²SCAN", "starting_structure": "a calculated one from the Alexandria database"}, "values": {"mean_charges_e": {"Sc": 1.38, "Hf": 0.88, "Al": -0.5}, "charges_of_unlike_sites_e": {"Hf1": 0.88, "Hf2": 0.92, "Hf3": 0.85, "Al1": -0.28, "Al2": -0.42, "Al3": -0.57, "Al4": -0.53}, "mean_basin_volumes_Å3": {"Sc": 12.0, "Hf": 17.9, "Al": 17.7}}, "ground_state": {"method": "r²SCAN", "program": "our DFT code", "energy_above_hull_meV_per_atom": 9, "magnetic_order": "none"}, "run_times": {"this_property": ["Our DFT code, r²SCAN single point with Bader charges (12 atoms, 450 k-points): 40 s on 4 vCPUs (AMD EPYC)."]}}